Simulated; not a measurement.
{"formula": "Mg10Ag3Au3", "space_group": "P-62m", "property": "electric field gradients and quadrupole couplings", "method": {"name": "r²SCAN", "program": "dft", "known_error": "These runs use's own PAW data, which differ from the ground state's."}, "notes": ["The gradients are for atoms at rest. Vzz is the tensor's principal value of largest size. A coupling is the size of eQVzz/h, for the isotope's tabulated quadrupole moment Q (Stone, IAEA, INDC(NDS)-0833, 2021). A site's number counts its element's sites in the structure's order.", "Spin–orbit coupling is left out, which can move the gradients at and beside Au. In our tests it moved some heavy elements' by next to nothing, and Bi's in Bi₂Se₃ by over half."], "caution": "Some of these results are doubtful; see the notes after them.", "values": {"sites": {"Mg1": {"Vzz_1e21_V_per_m2": -1.07, "asymmetry": 0.17, "isotope": "25Mg", "quadrupole_coupling_size_MHz": 5.16, "highest_NQR_line_MHz": 1.54}, "Mg2": {"Vzz_1e21_V_per_m2": -1.51, "asymmetry": 0.33, "isotope": "25Mg", "quadrupole_coupling_size_MHz": 7.28, "highest_NQR_line_MHz": 2.14}, "Mg3": {"Vzz_1e21_V_per_m2": -0.61, "asymmetry": 0.0, "isotope": "25Mg", "quadrupole_coupling_size_MHz": 2.95, "highest_NQR_line_MHz": 0.886}, "Ag": {"Vzz_1e21_V_per_m2": -2.17, "asymmetry": 0.19}, "Au": {"Vzz_1e21_V_per_m2": -6.01, "asymmetry": 0.22, "Vzz_axis": "at right angles to c (towards a neighbouring Mg)", "isotope": "197Au", "quadrupole_coupling_size_MHz": 79.5, "highest_NQR_line_MHz": 40.0}}}, "structure": {"cell": {"a": 8.008, "c": 5.576}, "sites": [["Mg", "3f", 0.2479, 0, 0], ["Mg", "3g", 0.7471, 0, 0.5], ["Mg", "4h", "1/3", "2/3", 0.2534], ["Ag", "3f", 0.6035, 0, 0], ["Au", "3g", 0.391, 0, 0.5]], "relaxed_in": "r²SCAN", "starting_structure": "a calculated one from the Alexandria database"}, "ground_state": {"method": "r²SCAN", "program": "dft", "energy_above_hull_meV_per_atom": 44, "magnetic_order": "none"}, "notes_on_the_results": {"notes": ["At Au, a coarser mesh of k-points changes the gradient by 7%.", "By Löwdin's projections in the DFT code, Au's d orbitals hold 9.84 electrons, and dxy + dx²−y² − (dxz + dyz)/2 − dz² is 0.00, with z along the axis of Vzz. These counts move charge from anions to cations, so they compare only between sites with like neighbours, and to about 0.03 electron. A positive imbalance makes Vzz more positive, but uneven p orbitals, which aren't counted, often outweigh it.", "The gradient at Au is less sure than the known error says. Those of linear gold(I) were 11 to 38% too small, and those of square-planar gold(III) up to 1.9 mm/s off, most of all where the measured one is near zero.", "At Mg1, Mg2, Mg3 and Ag, a coarser mesh of k-points may change the gradient by up to a quarter, or by 0.04 × 10²¹ V/m² where it is small."]}, "run_times": {"this_property": ["r²SCAN single point with electric field gradients (16 atoms, 768 k-points): 78 s on 4 vCPUs (Intel Xeon).", "r²SCAN single point with electric field gradients on a coarser k-mesh as a check (16 atoms, 324 k-points): 91 s on 4 vCPUs (Intel Xeon).", "r²SCAN single point (16 atoms, 324 k-points): 2.0 min on 4 vCPUs (Intel Xeon).", "Together these used 19 vCPU-minutes."]}}